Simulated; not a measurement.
{"formula": "Co", "space_group": "P6/mmm", "property": "electric field gradients and quadrupole couplings", "method": {"name": "r²SCAN", "program": "dft", "known_error": "In our tests on 74 crystals, none a known magnet or with a U, 83 quadrupole couplings lay typically 10% from the measured ones, but small ones can be far off, and in four salts with nearly degenerate d orbitals Fe's Mössbauer splittings were mostly 1.6 to 3 times too large."}, "notes": ["The gradients are for atoms at rest. Vzz is the tensor's principal value of largest size. A coupling is the size of eQVzz/h, for the isotope's tabulated quadrupole moment Q (Stone, IAEA, INDC(NDS)-0833, 2021). A site's number counts its element's sites in the structure's order.", "The gradients are those of the magnetic state, whose order, uneven filling of the orbitals or slight distortion can give a site a gradient or an asymmetry that the structure's symmetry forbids. Where it makes a site's atoms differ, the largest is given. An NQR line leaves out the hyperfine field of that order, which would split it.", "The remaining notes are on the crystal's structure and ground state.", "r²SCAN can give a metal moments that are too large, or that the real one lacks, and can choose the wrong order."], "caution": "The crystal's structure or ground state is in some doubt; see the notes after the results.", "values": {"sites": {"Co1": {"Vzz_1e21_V_per_m2": -1.58, "asymmetry": 0.0, "Vzz_axis": "along c (towards a neighbouring Co)", "isotope": "59Co", "quadrupole_coupling_size_MHz": 16.0, "highest_NQR_line_MHz": 3.44}, "Co2": {"Vzz_1e21_V_per_m2": 2.64, "asymmetry": 0.0, "Vzz_axis": "along c (towards a neighbouring Co)", "isotope": "59Co", "quadrupole_coupling_size_MHz": 26.8, "highest_NQR_line_MHz": 5.75}}}, "structure": {"cell": {"a": 3.939, "c": 2.412}, "sites": [["Co", "1a", 0, 0, 0], ["Co", "2d", "1/3", "2/3", 0.5]], "relaxed_in": "r²SCAN", "starting_structure": "a calculated one from the Open Quantum Materials Database"}, "ground_state": {"method": "r²SCAN", "program": "dft", "energy_above_hull_meV_per_atom": 102, "magnetic_order": "ferromagnetic"}, "notes_on_the_results": {"notes": ["By Löwdin's projections, Co1's d orbitals hold 7.80 electrons, and dxy + dx²−y² − (dxz + dyz)/2 − dz² is −0.02, with z along the axis of Vzz; Co2's d orbitals hold 7.77 electrons, and dxy + dx²−y² − (dxz + dyz)/2 − dz² is +0.02, with z along the axis of Vzz. These counts move charge from anions to cations, so they compare only between sites with like neighbours, and to about 0.03 electron. A positive imbalance makes Vzz more positive, but uneven p orbitals, which aren't counted, often outweigh it.", "The remaining notes are on the crystal's structure and ground state.", "The crystal lies 102 meV per atom above another structure of this formula, one from the Materials Project in space group Im-3m.", "Another structure of this formula, a measured one (COD 9010968) in space group Fm-3m, lies 96 meV per atom below the crystal."]}, "run_times": {"this_property": ["r²SCAN single point with electric field gradients (3 atoms, 36,064 k-points, spin-polarised): 53 s on 16 vCPUs (Intel Xeon).", "r²SCAN single point with electric field gradients (3 atoms, 14,994 k-points, spin-polarised): 2.3 min on 4 vCPUs (Intel Xeon).", "r²SCAN single point (3 atoms, 7,803 k-points, spin-polarised): 71 s on 4 vCPUs (Intel Xeon).", "Together these used 28 vCPU-minutes."]}}